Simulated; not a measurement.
{"material": "amorphous SiO₂/largely crystalline HfO₂ with an oxide layer of 50% B and 50% Ce", "family": "dipole layers between amorphous silica and largely crystalline hafnia", "design": {"dopant": "B", "codopant": "Ce", "share": 50}, "added_cations_1e14_per_cm2": {"B": 3.63, "Ce": 3.63}, "method": "Learned potentials made this structure. NEP89 quenched the two films, and PET-MAD relaxed them, and then, with every mass set to 25 u, melted the middle of the stack at 5000 K, held it at 3200 K for 4.5 ps, cooled it to 1400 K in 9 ps and then to 100 K, and relaxed it. r²SCAN at 500 eV (PAW, Γ point, dipole correction) then relaxed it for up to 12 steps, towards 0.12 eV/Å. Atoms tagged 0 stayed where the potentials put them, and those tagged 2 moved as one body. The undoped stacks' and crystalline oxides' values were calculated beforehand in the DFT code, with the same PAW files. A threshold shift is the vacuum step of a blank, which is the same stack with a layer of HfO₂, less this stack's.", "check_against_measurements": "This method missed its check: for six elements, differences between mean shifts were 0.32 V off, where 0.25 was allowed and predicting no change gives 0.44. That supports a large change's direction, and not its size. The other quantities are unchecked. No measured shift was compared for B. No measured shift was compared for Ce.", "limits": "There is no silicon channel, gate metal or fixed charge, and the layer was put at the interface by hand. The potentials have no explicit long-range electrostatics. PET-MAD's energies favour large dipoles more than r²SCAN's do, so it probably exaggerates differences between layers. The slab's free faces can set its gap. The melt's height is fixed by an assumed volume for each oxide, which the added thickness mostly repeats.", "note": "This is one small glass. Its step scatters from glass to glass by 0.6 to 1.2 V, depending on the layer, so only the mean of many is a prediction. A state's shares are as the DFT code divides it among the atoms, and another division would give other shares.", "zero_of_the_shifts": "The blank only adds HfO₂ to HfO₂, which should shift nothing, yet its vacuum step lies 0.26 ± 0.05 V from that of the stack with no layer, for an unknown cause. So the zero of these shifts is unsure by about that much, and those from the blank were mostly more negative than the measured ones.", "threshold_shift_of_all_cells_V": {"mean": -0.518, "standard_error": 0.064, "cells": 124, "mean_from_the_stack_with_no_layer": -0.257}, "r2SCAN": {"vacuum_step_hafnia_less_silica_eV": -0.767, "slab_gap_eV": 0.941, "highest_filled_state_shares": {"O": 0.93, "Si": 0.0, "Hf": 0.06, "Ce": 0.0, "B": 0.0}, "lowest_empty_state_shares": {"O": 0.04, "Si": 0.0, "Hf": 0.0, "Ce": 0.96, "B": 0.0}, "threshold_shift_V": 0.313, "largest_force_left_eV_per_angstrom": 0.093, "dopants": {"B": {"effective_coordination_number": 3.0, "oxygen_bond_angstrom": 1.371, "share_of_its_oxygens_on_Si": 0.25, "share_of_its_oxygens_on_Hf": 0.58}, "Ce": {"effective_coordination_number": 5.06, "oxygen_bond_angstrom": 2.238, "share_of_its_oxygens_on_Si": 0.28, "share_of_its_oxygens_on_Hf": 0.67}}, "Si_O_Si_bridges": 43, "oxygens_on_one_Si": 10, "O_O_bonds": 0}, "structure_from_the_learned_potentials": {"cell_angstrom": [10.5, 10.5, 29.0], "elements": "O O Si Si Si O O O Si O O Si O O Si O Si O Si Si O O O O O Si O Si O O O O Si O Si Si O O Si O O O O Si O O O O O O Si O O Si O O O O O O Si O Si O Si Si O O O Si Si O O O O O O O Hf O O Hf O Hf O Hf Hf O Hf O Hf Hf O O Hf O O O Hf O O O O O O Hf O O Hf O O Hf O O Hf O Hf O Hf O Hf Hf Hf O Hf O Hf O O O Hf O O O O O O O O O Hf O O Hf O O Ce O O B O Ce O O B O O Ce Ce B O O B O O O", "tags": "1110001110011001101110100001111000000010001001111010111100111110101110002211112111212211122112112221222112211121111121111221221112121211221111121111111111111111111111", "positions_angstrom": [[6.219, 7.05, 11.247], [9.574, 0.316, 10.822], [1.103, 6.088, 10.993], [5.177, 0.056, 6.764], [10.236, 8.836, 7.15], [8.065, 0.122, 8.463], [3.455, 1.346, 12.476], [2.086, 9.757, 10.299], [7.405, 1.618, 14.259], [1.141, 4.42, 7.544], [4.697, 5.555, 5.583], [1.904, 1.869, 12.157], [8.465, 1.174, 13.122], [2.021, 5.082, 5.179], [1.091, 3.98, 5.977], [0.936, 7.61, 11.537], [4.815, 7.593, 10.605], [6.965, 6.523, 6.727], [8.99, 9.912, 9.612], [4.656, 4.955, 9.248], [1.282, 6.351, 9.408], [5.476, 10.496, 8.327], [8.004, 6.68, 9.16], [4.266, 1.364, 6.365], [8.49, 2.088, 6.734], [3.159, 6.142, 5.709], [2.283, 10.496, 5.393], [5.141, 0.138, 9.864], [1.898, 3.358, 12.776], [1.598, 1.825, 10.54], [4.563, 6.574, 9.399], [9.384, 10.019, 6.354], [2.674, 8.983, 5.907], [4.204, 9.258, 6.485], [2.622, 1.268, 6.377], [8.585, 3.684, 6.39], [8.774, 4.814, 7.571], [2.877, 6.382, 7.296], [2.32, 0.75, 9.564], [6.706, 0.15, 6.158], [2.934, 7.616, 5.025], [1.292, 8.655, 6.739], [2.207, 9.321, 12.997], [8.154, 0.487, 6.885], [1.854, 2.555, 5.799], [7.981, 8.906, 10.381], [3.131, 4.463, 9.064], [9.083, 9.641, 16.193], [5.236, 4.212, 10.537], [9.471, 7.399, 6.957], [5.013, 0.842, 12.606], [7.084, 4.106, 5.8], [8.648, 6.788, 11.794], [9.706, 0.344, 12.471], [5.848, 0.793, 11.18], [3.504, 7.718, 11.51], [10.009, 3.853, 5.544], [5.543, 4.683, 7.947], [5.048, 9.09, 10.187], [10.39, 5.057, 11.176], [7.721, 7.342, 10.616], [5.948, 1.96, 13.426], [2.184, 8.666, 11.531], [2.164, 1.002, 7.937], [9.128, 5.272, 12.157], [2.068, 5.464, 8.36], [0.632, 1.092, 12.801], [3.856, 1.075, 9.804], [5.112, 9.986, 13.436], [8.352, 6.4, 7.589], [6.032, 5.204, 6.473], [10.206, 9.215, 8.73], [9.345, 3.377, 22.33], [1.839, 10.238, 21.711], [7.481, 10.041, 19.893], [6.393, 5.312, 14.154], [6.826, 5.02, 16.781], [0.288, 8.532, 19.833], [3.282, 8.638, 22.16], [5.757, 6.817, 18.607], [3.211, 8.049, 14.848], [8.237, 4.959, 15.151], [9.924, 8.722, 23.975], [5.644, 3.656, 20.858], [1.87, 1.643, 23.636], [3.051, 1.602, 21.973], [7.31, 7.012, 17.152], [4.874, 5.627, 21.119], [6.231, 3.265, 17.726], [4.099, 3.42, 22.126], [8.656, 1.459, 22.125], [0.452, 0.028, 19.866], [3.201, 7.794, 20.233], [6.78, 4.794, 22.87], [5.882, 0.24, 21.138], [5.798, 1.28, 17.839], [9.736, 7.072, 22.089], [7.182, 7.785, 23.901], [5.907, 6.658, 22.95], [2.057, 10.097, 18.614], [9.85, 10.213, 21.835], [1.474, 3.594, 21.837], [1.951, 8.69, 23.79], [6.823, 2.132, 21.586], [8.221, 7.122, 15.309], [0.596, 6.964, 23.55], [1.693, 6.853, 21.851], [9.602, 1.805, 20.355], [0.494, 6.65, 20.11], [2.306, 5.206, 19.99], [1.862, 5.069, 23.859], [7.959, 0.212, 17.543], [3.752, 4.719, 13.473], [0.383, 7.028, 15.974], [3.945, 0.544, 18.571], [0.683, 6.369, 18.142], [8.689, 5.281, 22.091], [3.328, 6.881, 17.407], [2.227, 3.415, 18.935], [9.748, 0.205, 18.367], [3.965, 6.286, 19.247], [2.993, 5.214, 22.151], [0.482, 3.426, 23.53], [0.45, 3.367, 18.315], [8.352, 8.581, 22.496], [9.866, 1.461, 23.818], [9.726, 8.46, 14.898], [9.589, 5.127, 20.265], [4.985, 9.691, 19.573], [7.349, 10.375, 22.494], [6.638, 8.217, 19.742], [9.886, 5.252, 23.871], [2.756, 4.368, 16.847], [5.366, 8.429, 21.713], [7.41, 7.044, 21.385], [6.708, 9.039, 17.377], [3.912, 6.805, 23.211], [4.277, 0.062, 22.398], [7.191, 3.922, 19.518], [4.616, 4.045, 18.993], [9.19, 3.308, 19.141], [4.692, 1.724, 20.329], [8.265, 7.455, 18.798], [0.658, 10.311, 23.424], [3.158, 2.191, 17.482], [7.061, 0.571, 15.44], [4.249, 5.779, 15.507], [7.85, 3.036, 14.853], [9.634, 9.384, 13.138], [2.658, 4.488, 12.67], [7.942, 4.233, 11.857], [1.941, 8.481, 17.181], [5.601, 7.275, 15.819], [9.57, 5.251, 13.7], [10.478, 6.172, 16.978], [1.219, 9.254, 15.12], [2.373, 5.406, 11.708], [5.923, 4.217, 12.511], [5.334, 9.416, 15.522], [2.243, 8.843, 14.285], [9.418, 5.317, 16.868], [4.784, 3.414, 16.149], [3.558, 3.276, 16.725], [2.191, 1.692, 20.017], [3.815, 9.913, 16.841], [8.13, 2.371, 17.679]]}, "structure_after_r2SCAN": {"cell_angstrom": [10.5, 10.5, 29.0], "elements": "O O Si Si Si O O O Si O O Si O O Si O Si O Si Si O O O O O Si O Si O O O O Si O Si Si O O Si O O O O Si O O O O O O Si O O Si O O O O O O Si O Si O Si Si O O O Si Si O O O O O O O Hf O O Hf O Hf O Hf Hf O Hf O Hf Hf O O Hf O O O Hf O O O O O O Hf O O Hf O O Hf O O Hf O Hf O Hf O Hf Hf Hf O Hf O Hf O O O Hf O O O O O O O O O Hf O O Hf O O Ce O O B O Ce O O B O O Ce Ce B O O B O O O", "tags": "1110001110011001101110100001111000000010001001111010111100111110101110002211112111212211122112112221222112211121111121111221221112121211221111121111111111111111111111", "positions_angstrom": [[6.272, 7.096, 11.246], [9.594, 0.453, 10.766], [1.172, 6.172, 10.981], [5.177, 0.056, 6.764], [10.236, 8.836, 7.15], [8.065, 0.122, 8.463], [3.522, 1.483, 12.425], [2.142, 9.843, 10.292], [7.46, 1.967, 14.174], [1.141, 4.42, 7.544], [4.697, 5.555, 5.583], [1.982, 2.034, 12.114], [8.535, 1.462, 13.075], [2.021, 5.082, 5.179], [1.091, 3.98, 5.977], [1.015, 7.696, 11.522], [4.872, 7.669, 10.607], [6.965, 6.523, 6.727], [9.021, 9.966, 9.61], [4.681, 5.02, 9.264], [1.276, 6.379, 9.384], [5.476, 10.496, 8.327], [8.013, 6.72, 9.153], [4.266, 1.364, 6.365], [8.49, 2.088, 6.734], [3.159, 6.142, 5.709], [2.283, 10.496, 5.393], [5.194, 0.211, 9.862], [2.046, 3.508, 12.767], [1.678, 1.95, 10.5], [4.599, 6.652, 9.397], [9.384, 10.019, 6.354], [2.674, 8.983, 5.907], [4.204, 9.258, 6.485], [2.622, 1.268, 6.377], [8.585, 3.684, 6.39], [8.774, 4.814, 7.571], [2.877, 6.382, 7.296], [2.375, 0.828, 9.559], [6.706, 0.15, 6.158], [2.934, 7.616, 5.025], [1.292, 8.655, 6.739], [2.241, 9.477, 12.966], [8.154, 0.487, 6.885], [1.854, 2.555, 5.799], [8.018, 8.976, 10.398], [3.157, 4.512, 9.082], [9.181, 10.083, 16.157], [5.257, 4.338, 10.592], [9.471, 7.399, 6.957], [5.092, 1.039, 12.555], [7.084, 4.106, 5.8], [8.745, 6.902, 11.753], [9.744, 0.58, 12.411], [5.923, 0.913, 11.139], [3.581, 7.826, 11.543], [10.009, 3.853, 5.544], [5.543, 4.683, 7.947], [5.141, 9.177, 10.258], [10.493, 5.123, 11.258], [7.77, 7.409, 10.601], [5.994, 2.208, 13.336], [2.248, 8.764, 11.528], [2.164, 1.002, 7.937], [9.216, 5.408, 12.193], [2.068, 5.464, 8.36], [0.676, 1.309, 12.745], [3.914, 1.158, 9.775], [5.203, 10.232, 13.467], [8.352, 6.4, 7.589], [6.032, 5.204, 6.473], [10.206, 9.215, 8.73], [9.422, 3.835, 22.329], [1.916, 10.696, 21.711], [7.566, 10.483, 19.915], [6.448, 5.747, 14.135], [6.876, 5.408, 16.792], [0.397, 8.983, 19.843], [3.359, 9.096, 22.159], [5.839, 7.281, 18.61], [3.252, 8.293, 14.847], [8.24, 5.356, 15.145], [10.001, 9.18, 23.974], [5.724, 4.107, 20.87], [1.947, 2.101, 23.636], [3.128, 2.059, 21.973], [7.421, 7.387, 17.214], [4.954, 6.084, 21.118], [6.293, 3.668, 17.725], [4.176, 3.878, 22.125], [8.734, 1.917, 22.125], [0.528, 0.483, 19.882], [3.288, 8.244, 20.211], [6.858, 5.252, 22.87], [5.964, 0.71, 21.149], [5.881, 1.673, 17.794], [9.813, 7.53, 22.088], [7.26, 8.242, 23.9], [5.984, 7.116, 22.949], [2.137, 10.537, 18.614], [9.927, 10.671, 21.834], [1.552, 4.052, 21.836], [2.028, 9.147, 23.789], [6.894, 2.593, 21.612], [8.268, 7.523, 15.31], [0.674, 7.422, 23.549], [1.77, 7.311, 21.85], [9.679, 2.272, 20.339], [0.557, 7.097, 20.126], [2.372, 5.665, 19.976], [1.94, 5.527, 23.858], [8.075, 0.652, 17.52], [3.807, 4.983, 13.49], [0.421, 7.419, 15.974], [4.034, 0.975, 18.55], [0.723, 6.826, 18.15], [8.767, 5.739, 22.09], [3.388, 7.277, 17.41], [2.314, 3.86, 18.935], [9.841, 0.641, 18.366], [4.055, 6.726, 19.259], [3.071, 5.672, 22.15], [0.559, 3.884, 23.53], [0.542, 3.846, 18.295], [8.43, 9.039, 22.496], [9.943, 1.919, 23.817], [9.786, 8.839, 14.908], [9.664, 5.556, 20.266], [5.069, 10.151, 19.574], [7.427, 10.832, 22.493], [6.703, 8.674, 19.774], [9.963, 5.71, 23.87], [2.822, 4.786, 16.763], [5.444, 8.887, 21.712], [7.484, 7.497, 21.398], [6.842, 9.456, 17.369], [3.989, 7.263, 23.211], [4.355, 0.52, 22.397], [7.256, 4.322, 19.503], [4.672, 4.509, 18.971], [9.281, 3.763, 19.114], [4.778, 2.188, 20.306], [8.349, 7.9, 18.845], [0.735, 10.769, 23.423], [3.235, 2.626, 17.474], [7.138, 0.972, 15.407], [4.282, 6.198, 15.486], [7.796, 3.441, 14.712], [9.669, 9.632, 13.099], [2.769, 4.659, 12.648], [8.005, 4.394, 11.902], [2.004, 8.899, 17.221], [5.678, 7.661, 15.874], [9.632, 5.491, 13.742], [10.498, 6.61, 17.005], [1.322, 9.608, 15.116], [2.49, 5.518, 11.631], [5.995, 4.511, 12.557], [5.481, 9.8, 15.571], [2.3, 9.103, 14.284], [9.397, 5.793, 16.93], [4.862, 3.824, 16.123], [3.63, 3.694, 16.687], [2.258, 2.152, 20.009], [3.886, 10.274, 16.853], [8.215, 2.811, 17.637]]}, "run_times": ["melt and quench of 2 cells with the learned potential PET-MAD, 64 runs (166 atoms): 3,548 to 6,232 s each on 4 vCPUs (AMD EPYC, Intel Xeon).", "r²SCAN relaxation, 127 runs (166 atoms): 503 to 9,206 s each on 16 vCPUs (AMD EPYC, Intel Xeon).", "HSE06 single point, 4 runs (166 atoms): 653 to 1,732 s each on 16 vCPUs (AMD EPYC, Intel Xeon)."]}